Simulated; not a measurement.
{"series": "Capture at the levels of C_O–C_O in monoclinic HfO₂", "what_changes": "the charge", "about": "These values are gathered from the members' own records, and the series may have further members that aren't given here. A pair of members is compared in the methods that have both. The methods disagree on it if two put it in opposite orders, each by more than any stated margin, and it's otherwise too close to tell if one is within that margin. Signs are counted likewise. A percentage is null where the mean size is within the margin. Agreement between methods doesn't show that they're right.", "quantities": [{"quantity": "the level above the valence band, in eV", "methods_and_checks": ["DFT, in supercells of 120 to 224 sites, with the screened hybrid HSE06, r²SCAN with 1/ε∞ of exact exchange (DD-r²SCAN), the middle-range hybrid HISS and plain r²SCAN. Each has its own band edges and its own curves, along the line between the two charges' minima. A small v is a vacancy. HSE06's levels passed their lab check, missing 55 measured ones, mostly in Si, Ge and GaN, by 0.13 eV on average (10% of the gap), while HISS's and r²SCAN's failed it. HSE06's differences within a host missed by 0.14 eV, nearly their own mean size, its only three in oxides were about 0.4 eV too shallow, and no gate oxide or silicon nitride was checked."], "members": [{"member": "(+3/+2)", "note": "It lies on site 2 of O's 2 kinds (3 Hf at a mean 2.08 Å in the crystal) and site 2 of O's 2 kinds (3 Hf at a mean 2.08 Å in the crystal). +3 is never the stable charge. Its own record has further notes. In C_O–C_O(+3), C has left its site.", "HSE06": 0.88, "DD-r²SCAN": 1.27, "HISS": 1.42, "r²SCAN": 0.05}, {"member": "(+2/+1)", "note": "It lies on site 2 of O's 2 kinds (3 Hf at a mean 2.08 Å in the crystal) and site 2 of O's 2 kinds (3 Hf at a mean 2.08 Å in the crystal).", "HSE06": 3.55, "DD-r²SCAN": 3.99, "HISS": 4.18, "r²SCAN": 2.76}, {"member": "(0/-1)", "note": "It lies on site 1 of O's 2 kinds (4 Hf at a mean 2.20 Å in the crystal) and site 2 of O's 2 kinds (3 Hf at a mean 2.08 Å in the crystal).", "HSE06": 4.15, "DD-r²SCAN": 4.59, "HISS": 4.81, "r²SCAN": 3.31}, {"member": "(-1/-2)", "note": "It lies on site 1 of O's 2 kinds (4 Hf at a mean 2.20 Å in the crystal) and site 2 of O's 2 kinds (3 Hf at a mean 2.08 Å in the crystal).", "HSE06": 4.28, "DD-r²SCAN": 4.8, "HISS": 4.99, "r²SCAN": 3.5}], "agreement": {"margin": 0.03, "all methods": {"on_each_member's_sign": {"agree": 4, "disagree": 0}, "on_each_pair's_order": {"agree": 6, "disagree": 0}}, "DD-r²SCAN against HSE06": {"on_each_member's_sign": {"agree": 4, "disagree": 0}, "on_each_pair's_order": {"agree": 6, "disagree": 0}, "mean_difference": 0.447, "mean_absolute_difference_as_percent_of_the_mean_size": 13.9, "mean_absolute_difference_in_changes_between_members_as_percent_of_their_mean_size": 3.6}, "HISS against HSE06": {"on_each_member's_sign": {"agree": 4, "disagree": 0}, "on_each_pair's_order": {"agree": 6, "disagree": 0}, "mean_difference": 0.635, "mean_absolute_difference_as_percent_of_the_mean_size": 19.8, "mean_absolute_difference_in_changes_between_members_as_percent_of_their_mean_size": 5.0}, "r²SCAN against HSE06": {"on_each_member's_sign": {"agree": 4, "disagree": 0}, "on_each_pair's_order": {"agree": 6, "disagree": 0}, "mean_difference": -0.81, "mean_absolute_difference_as_percent_of_the_mean_size": 25.2}}}, {"quantity": "the mean of the two charges' relaxation energies, in eV", "methods_and_checks": ["DFT, in supercells of 120 to 224 sites, with the screened hybrid HSE06, r²SCAN with 1/ε∞ of exact exchange (DD-r²SCAN), the middle-range hybrid HISS and plain r²SCAN. Each has its own band edges and its own curves, along the line between the two charges' minima. A small v is a vacancy. These missed their lab check: 20 in HSE06, mostly in GaN, were too large by 0.17 eV on average (53% of their mean), as an offset and not a factor, though changes within a host were good to 28%."], "members": [{"member": "(+3/+2)", "note": "It lies on site 2 of O's 2 kinds (3 Hf at a mean 2.08 Å in the crystal) and site 2 of O's 2 kinds (3 Hf at a mean 2.08 Å in the crystal). +3 is never the stable charge. Its own record has further notes. In C_O–C_O(+3), C has left its site. HSE06's rests on an extended curve.", "HSE06": 2.25, "DD-r²SCAN": 2.33, "HISS": 2.47}, {"member": "(+2/+1)", "note": "It lies on site 2 of O's 2 kinds (3 Hf at a mean 2.08 Å in the crystal) and site 2 of O's 2 kinds (3 Hf at a mean 2.08 Å in the crystal).", "HSE06": 0.94, "DD-r²SCAN": 0.97, "r²SCAN": 0.88}, {"member": "(0/-1)", "note": "It lies on site 1 of O's 2 kinds (4 Hf at a mean 2.20 Å in the crystal) and site 2 of O's 2 kinds (3 Hf at a mean 2.08 Å in the crystal).", "DD-r²SCAN": 1.05, "HISS": 1.08, "r²SCAN": 0.94}, {"member": "(-1/-2)", "note": "It lies on site 1 of O's 2 kinds (4 Hf at a mean 2.20 Å in the crystal) and site 2 of O's 2 kinds (3 Hf at a mean 2.08 Å in the crystal).", "HSE06": 0.91, "DD-r²SCAN": 0.94, "HISS": 0.98, "r²SCAN": 0.85}]}, {"quantity": "the classical barrier to capturing an electron, in eV, where the level is in the gap and the curves give one under 2.5", "methods_and_checks": ["DFT, in supercells of 120 to 224 sites, with the screened hybrid HSE06, r²SCAN with 1/ε∞ of exact exchange (DD-r²SCAN), the middle-range hybrid HISS and plain r²SCAN. Each has its own band edges and its own curves, along the line between the two charges' minima. A small v is a vacancy. These missed their lab check: half of 16 in HSE06 were 0.12 to 2.3 eV where the measured activation energy is under 0.09, so a high one doesn't show that the real capture is slow."], "members": [{"member": "(+3/+2)", "note": "It lies on site 2 of O's 2 kinds (3 Hf at a mean 2.08 Å in the crystal) and site 2 of O's 2 kinds (3 Hf at a mean 2.08 Å in the crystal). +3 is never the stable charge. Its own record has further notes. In C_O–C_O(+3), C has left its site."}, {"member": "(+2/+1)", "note": "It lies on site 2 of O's 2 kinds (3 Hf at a mean 2.08 Å in the crystal) and site 2 of O's 2 kinds (3 Hf at a mean 2.08 Å in the crystal). r²SCAN's rests on an extended curve."}, {"member": "(0/-1)", "note": "It lies on site 1 of O's 2 kinds (4 Hf at a mean 2.20 Å in the crystal) and site 2 of O's 2 kinds (3 Hf at a mean 2.08 Å in the crystal).", "r²SCAN": 0.05}, {"member": "(-1/-2)", "note": "It lies on site 1 of O's 2 kinds (4 Hf at a mean 2.20 Å in the crystal) and site 2 of O's 2 kinds (3 Hf at a mean 2.08 Å in the crystal).", "r²SCAN": 0.03}]}, {"quantity": "the classical barrier to capturing a hole, in eV, where the level is in the gap and the curves give one under 2.5", "methods_and_checks": ["DFT, in supercells of 120 to 224 sites, with the screened hybrid HSE06, r²SCAN with 1/ε∞ of exact exchange (DD-r²SCAN), the middle-range hybrid HISS and plain r²SCAN. Each has its own band edges and its own curves, along the line between the two charges' minima. A small v is a vacancy. These missed their lab check: half of 16 in HSE06 were 0.12 to 2.3 eV where the measured activation energy is under 0.09, so a high one doesn't show that the real capture is slow."], "members": [{"member": "(+3/+2)", "note": "It lies on site 2 of O's 2 kinds (3 Hf at a mean 2.08 Å in the crystal) and site 2 of O's 2 kinds (3 Hf at a mean 2.08 Å in the crystal). +3 is never the stable charge. Its own record has further notes. In C_O–C_O(+3), C has left its site.", "DD-r²SCAN": 0.01, "HISS": 0.03}, {"member": "(+2/+1)", "note": "It lies on site 2 of O's 2 kinds (3 Hf at a mean 2.08 Å in the crystal) and site 2 of O's 2 kinds (3 Hf at a mean 2.08 Å in the crystal)."}, {"member": "(0/-1)", "note": "It lies on site 1 of O's 2 kinds (4 Hf at a mean 2.20 Å in the crystal) and site 2 of O's 2 kinds (3 Hf at a mean 2.08 Å in the crystal)."}, {"member": "(-1/-2)", "note": "It lies on site 1 of O's 2 kinds (4 Hf at a mean 2.20 Å in the crystal) and site 2 of O's 2 kinds (3 Hf at a mean 2.08 Å in the crystal). HSE06's is over 2.5."}]}]}